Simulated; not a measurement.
{"formula": "ScCuGa5", "space_group": "P4/mmm", "property": "electric field gradients and quadrupole couplings", "method": {"name": "r²SCAN", "program": "dft", "known_error": "In our tests on 74 crystals, 83 quadrupole couplings of various elements lay typically 10% from the measured ones, and within 25% four times in five, though small ones can be far off."}, "notes": ["The gradients are for atoms at rest. Vzz is the tensor's principal value of largest size. A coupling is the size of eQVzz/h, for the isotope's tabulated quadrupole moment Q (Stone, IAEA, INDC(NDS)-0833, 2021). A site's number counts its element's sites in the structure's order."], "caution": "Some of these results are doubtful; see the notes after them.", "values": {"sites": {"Sc": {"Vzz_1e21_V_per_m2": -0.86, "asymmetry": 0.0, "isotope": "45Sc", "quadrupole_coupling_size_MHz": 4.58, "highest_NQR_line_MHz": 0.982}, "Cu": {"Vzz_1e21_V_per_m2": 0.43, "asymmetry": 0.0, "Vzz_axis": "along c", "isotope": "63Cu", "quadrupole_coupling_size_MHz": 2.27, "highest_NQR_line_MHz": 1.14}, "Ga1": {"Vzz_1e21_V_per_m2": 4.9, "asymmetry": 0.0, "isotope": "69Ga", "quadrupole_coupling_size_MHz": 20.3, "highest_NQR_line_MHz": 10.1}, "Ga2": {"Vzz_1e21_V_per_m2": 9.1, "asymmetry": 0.04, "isotope": "69Ga", "quadrupole_coupling_size_MHz": 37.6, "highest_NQR_line_MHz": 18.8}}}, "structure": {"cell": {"a": 4.219, "c": 6.547}, "sites": [["Sc", "1a", 0, 0, 0], ["Cu", "1b", 0, 0, 0.5], ["Ga", "1c", 0.5, 0.5, 0], ["Ga", "4i", 0, 0.5, 0.2956]], "relaxed_in": "r²SCAN", "starting_structure": "a calculated one from the Alexandria database"}, "ground_state": {"method": "r²SCAN", "program": "dft", "energy_above_hull_meV_per_atom": 30, "magnetic_order": "none"}, "notes_on_the_results": {"notes": ["By Löwdin's projections, Cu's d orbitals hold 9.66 electrons, and dxy + dx²−y² − (dxz + dyz)/2 − dz² is −0.01, with z along the axis of Vzz. These counts move charge from anions to cations, so they compare only between sites with like neighbours, and to about 0.03 electron. A positive imbalance makes Vzz more positive, but uneven p orbitals, which aren't counted, often outweigh it.", "At Sc, Ga1 and Ga2, a coarser mesh of k-points may change the gradient by up to a quarter, or by 0.04 × 10²¹ V/m² where it is small."]}, "run_times": {"this_property": ["r²SCAN single point with electric field gradients (7 atoms, 3,388 k-points): 16 s on 16 vCPUs (AMD EPYC).", "r²SCAN single point with electric field gradients (7 atoms, 1,620 k-points): 30 s on 4 vCPUs (AMD EPYC).", "r²SCAN single point (7 atoms, 720 k-points): 18 s on 4 vCPUs (AMD EPYC).", "Together these used 7.5 vCPU-minutes."]}}